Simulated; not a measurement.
{"formula": "NpAsSe", "space_group": "P2_1/m", "property": "relaxed structure and formation energy", "method": {"name": "r²SCAN", "program": "dft", "known_error": "On compounds of Pa to Cm in our tests, with or without rVV10, it missed over 50 measured formation enthalpies by 0.07 to 0.08 eV per atom and 147 volumes by 2.2% on average."}, "notes": ["A learned potential took the relaxation's first steps, and DFT finished it. No distortion of lower symmetry was looked for, except any that an order of spins or orbitals brings, so the crystal may be unstable against one.", "The values with spin–orbit coupling rest on a further run, with no atom moved and the spins started along c. All the others leave it out. With Pa to Cm we haven't tested the coupling's effect on the formation energy against measurement, and it can differ much between functionals and between programs.", "The hull is built from a list of measured and predicted phases of these elements, in the same method. Most of those were relaxed by a learned potential and then loosely by DFT, which in a few left the potential's cell as it was.", "In our tests the cohesive energies of Th to Cm missed by up to 1 eV per atom.", "A partly filled 5f shell has several states in r²SCAN, and a calculation can end in one that is up to 0.1 eV per atom above the lowest, with another gap and another ranking of the magnetic orders. In our tests, r²SCAN's volumes for metals with moments on uranium, plutonium or americium ran from 6% too small to 15% too large. An order of the 5f electrons can distort a crystal far more here than it really does: in our tests it strained a cubic one by 3.5%.", "The moments on neptunium are the spins alone, without the orbital moment, which opposes the spin and is usually as large or larger. The real moments on neptunium, and their order, may be quite different, and in many such metals they vanish.", "Neptunium has no stable isotope, so this crystal is radioactive.", "r²SCAN can give a metal moments that are too large, or that the real one lacks, and can choose the wrong order."], "caution": "Some of these results are doubtful; see the notes after them.", "values": {"formation_energy_eV_per_atom": -1.51, "energy_above_hull_meV_per_atom": 0, "cohesive_energy_eV_per_atom": 4.76, "band_gap_eV": 0.0, "states_at_fermi_level_per_eV_per_atom": 0.06, "unenhanced_sommerfeld_coefficient_mJ_per_K2_per_mol_of_atoms": 0.13, "density_g_per_cm3": 9.15, "volume_Å3_per_atom": 23.66, "magnetic_order": "antiferromagnetic", "kind_of_order_is_decided_in_this_method": true, "net_moment_μB_per_formula_unit": 0.0, "formation_energy_with_spin_orbit_eV_per_atom": -1.45, "band_gap_with_spin_orbit_eV": 0.0, "states_at_fermi_level_with_spin_orbit_per_eV_per_atom": 0.07, "dimensions_of_bonding": 3, "is_polar": false, "nearest_neighbours_Å": {"As–As": 2.6, "Np–Se": 2.95}, "neighbours": {"Np": "5 Se (2 at 2.95, 2 at 2.97 and 1 at 3.09 Å) and 4 As (1 at 3.05, 1 at 3.18 and 2 at 3.20 Å)", "As": "2 As at 2.60 Å (101° apart) and 4 Np (1 at 3.05, 1 at 3.18 and 2 at 3.20 Å)", "Se": "5 Np (2 at 2.95, 2 at 2.97 and 1 at 3.09 Å)"}, "lowest_mixture_of_other_formulas": [{"formula": "Np2As3Se", "space_group": "Pm", "share_of_atoms": 0.5, "formation_energy_eV_per_atom": -1.198, "structure_is_by_analogy": true}, {"formula": "Np2Se3", "space_group": "Pnma", "share_of_atoms": 0.417, "formation_energy_eV_per_atom": -1.964, "structure_is_by_analogy": true}, {"formula": "As", "share_of_atoms": 0.083}], "energy_above_that_mixture_meV_per_atom": -92}, "structure": {"cell": {"a": 4.043, "b": 4.006, "c": 8.764, "beta": 90.87}, "sites": [["Np", "2e", 0.2379, 0.25, 0.2767], ["As", "2e", 0.7039, 0.25, 0.0063], ["Se", "2e", 0.2556, 0.25, 0.6294]], "relaxed_in": "r²SCAN", "before_relaxation": {"source": "a calculated one from the Materials Project", "space_group": "P4/nmm", "origin_choice": 2, "cell": {"a": 3.983, "c": 8.73}, "sites": [["Np", "2c", 0.25, 0.25, 0.2725], ["As", "2a", 0.75, 0.25, 0], ["Se", "2c", 0.25, 0.25, 0.6304]]}}, "notes_on_the_results": {"notes": ["The states at the Fermi level are averaged over about 0.1 eV. Its bands overlap so little that this average may be what gives it most of them, so they and the Sommerfeld coefficient are only rough.", "The crystal's relaxation began in space group P4/nmm with 6 atoms in the primitive cell, and didn't keep that symmetry.", "Through its 4 As and 5 Se, Np shares faces with 4 Np, edges with 8 Np, and corners with 4 Np.", "The formation energy is relative to α-Np, black As (not its usual form) and trigonal Se.", "Another structure of this formula, one from the Materials Project in space group P2_1/m too but with its atoms arranged differently, lies 12 meV per atom above the crystal.", "The relaxed crystal is itself among the listed phases, one from our own calculations.", "Against the structure on which the magnetic orders were first compared, the lowest one's relaxation strains the crystal by up to 1.7% and shifts atoms by up to 0.19 Å.", "It has no gap, as the valence and conduction bands overlap, by at least 0.08 eV. DFT can miss strong correlation in the 5f bands of neptunium, so the real states at the Fermi level may be quite different.", "With spin–orbit coupling it has no gap, as the valence and conduction bands overlap by at least 0.06 eV. Without it there is none, as they overlap by at least 0.08 eV. The two overlaps come from different k-points, so a change in them needn't all be the coupling's.", "Its bands, in r²SCAN, touch or overlap only slightly, and that functional can close a real gap."]}, "run_times": {"relaxation_and_ground_state": ["r²SCAN single point, 9 runs (spin-polarised): from 18 s (6 atoms, 64 k-points) to 67 s (6 atoms, 392 k-points, light settings) on 4 vCPUs, summing to 6.9 min.", "r²SCAN single point, 9 runs (spin-polarised): from 16 s (12 atoms, 150 k-points, light settings) to 23 min (12 atoms, 330 k-points) on 16 vCPUs (AMD EPYC), summing to 34 min.", "r²SCAN relaxation, 5 runs (spin-polarised): from 38 s (6 atoms, 294 k-points, 7 steps) to 12 min (12 atoms, 330 k-points, 10 steps) on 16 vCPUs (AMD EPYC), summing to 26 min.", "r²SCAN single point with band energies, 3 runs (6 atoms, 576 k-points, spin-polarised): from 2.1 min (bands at 35 k-points) to 2.7 min (bands at 420 k-points) on 16 vCPUs (AMD EPYC), summing to 7.1 min.", "r²SCAN single point with density of states (6 atoms, 147 k-points, 1,176-point k-mesh for the density of states, spin-polarised): 44 s on 16 vCPUs (AMD EPYC).", "r²SCAN+SOC single point with density of states (6 atoms, 147 k-points, 1,176-point k-mesh for the density of states): 4.0 min on 16 vCPUs (AMD EPYC).", "r²SCAN+SOC single point with band energies (6 atoms, 147 k-points, bands at 14 k-points): 2.2 min on 16 vCPUs (AMD EPYC).", "Together these used 20 vCPU-hours."]}}